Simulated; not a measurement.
{"material": "amorphous Zr₀.₇Mg₀.₃O₁.₇ on monolayer WS₂", "family": "amorphous insulators on monolayer channels", "design": {"channel": "WS2", "host": "Zr", "guest": "Mg", "share": 0.3, "nitrogen": 0}, "what": "one cell of amorphous Zr₀.₇Mg₀.₃O₁.₇", "formula": "Mg12Zr28O68", "method": "Quenched from the melt with the learned potential PET-MAD, which also gave the vibrations, and relaxed with its cell in r²SCAN (our DFT code). The gap with vibrations is from one snapshot, so its difference from the gap at rest is noisy. A gap is at Γ. It passes over one filled level for every 20 anions, and up to as many empty ones that are spread over fewer than ten atoms. The optical permittivity is from r²SCAN in VASP.", "check_against_measurements": {"summary": "This method failed its check, against 20 barriers for holes by photoemission on MoS₂ and WS₂ of one or more layers. A change of insulator was 1.31 eV off (root mean square), where 0.5 was allowed and predicting no change gives 1.28. The values were 1.0 eV off, and the worst, one each of TiO₂ and ZnO, 2.5 eV. Three changes of channel on silica were 0.95 eV off, against 0.57. Six conduction edges by internal photoemission were from 0.4 eV too low to 1.4 eV too high. These figures are from before hydrogen was tethered to the anions in the melt. The channel's gap, which the barrier for electrons subtracts, is unchecked, as are the density, the permittivity and the bonds.", "properties": {}}, "caveats": ["By our own rule, a cell is partly crystallised if its cations' strongest Bragg peak is over half a perfect crystal's. Glassy ones have 0.15 to 0.4 of it, and some lie between.", "The hybrid's gaps of these glasses can miss those of real films by about 2 eV either way. Silica's is 9.9 eV against a measured 8.9 (Afanas'ev and Stesmans, 2000)."], "quench_ps": 13.8, "partly_crystallised": false, "density_g_cm3": 4.923, "optical_permittivity_zz": 4.231, "gap_ev": {"r2scan": 4.175, "hse06": 5.254, "dielectric_dependent_pbe0": 5.891, "dielectric_dependent_pbe0_with_vibrations": 5.817}, "cations": {"Mg": {"anions_around": 5.25, "median_bond_angstrom": 2.046}, "Zr": {"anions_around": 6.607, "median_bond_angstrom": 2.131}}, "largest_force_left_ev_angstrom": 0.049, "structure_from_learned_potential": {"lattice_angstrom": [[10.998, 0.0, 0.0], [0.0, 10.998, 0.0], [0.0, 0.0, 10.998]], "sites_fractional": [["Zr", 0.0201, 0.6797, 0.212], ["O", 0.1583, 0.5688, 0.2623], ["O", 0.1707, 0.76, 0.5285], ["Zr", 0.1433, 0.9399, 0.1945], ["Mg", 0.8876, 0.3274, 0.582], ["Zr", 0.8577, 0.749, 0.9861], ["O", 0.8868, 0.5852, 0.8342], ["Zr", 0.9904, 0.8104, 0.4914], ["Zr", 0.2291, 0.3323, 0.5144], ["O", 0.6464, 0.6865, 0.3544], ["Mg", 0.5662, 0.3619, 0.5763], ["O", 0.9902, 0.7531, 0.6727], ["O", 0.3424, 0.9349, 0.5802], ["Mg", 0.3206, 0.6468, 0.1887], ["Zr", 0.7014, 0.7154, 0.6989], ["Mg", 0.3864, 0.131, 0.0757], ["Zr", 0.6234, 0.9357, 0.9051], ["O", 0.4481, 0.1229, 0.2687], ["Zr", 0.3111, 0.5112, 0.7218], ["O", 0.1412, 0.5427, 0.8187], ["O", 0.9691, 0.8619, 0.1352], ["O", 0.871, 0.9288, 0.3976], ["O", 0.439, 0.4468, 0.8302], ["Zr", 0.8395, 0.9935, 0.1902], ["O", 0.47, 0.9891, 0.7889], ["O", 0.6634, 0.2711, 0.1487], ["Mg", 0.1764, 0.6091, 0.4324], ["O", 0.6773, 0.9191, 0.2584], ["O", 0.379, 0.6583, 0.6246], ["O", 0.2117, 0.0754, 0.7396], ["O", 0.2279, 0.8393, 0.8135], ["O", 0.3224, 0.8867, 0.2296], ["O", 0.9181, 0.303, 0.4034], ["O", 0.8147, 0.3721, 0.9481], ["Zr", 0.8393, 0.2965, 0.235], ["O", 0.8707, 0.5074, 0.5828], ["O", 0.4897, 0.9118, 0.3926], ["O", 0.0006, 0.3576, 0.1395], ["O", 0.0981, 0.2854, 0.9379], ["Zr", 0.5206, 0.328, 0.2443], ["O", 0.5212, 0.1951, 0.6442], ["O", 0.6409, 0.5182, 0.5251], ["O", 0.8659, 0.1498, 0.0877], ["Zr", 0.1815, 0.6854, 0.9441], ["Zr", 0.9488, 0.1125, 0.4356], ["O", 0.691, 0.1032, 0.8579], ["O", 0.7531, 0.4642, 0.2764], ["Zr", 0.4884, 0.6055, 0.4703], ["O", 0.965, 0.6391, 0.3943], ["Mg", 0.2015, 0.0592, 0.5566], ["O", 0.1007, 0.8141, 0.3275], ["O", 0.3451, 0.6785, 0.3717], ["Mg", 0.7756, 0.4422, 0.7863], ["O", 0.3542, 0.6615, 0.8561], ["O", 0.0877, 0.2156, 0.5611], ["Zr", 0.6807, 0.8655, 0.437], ["O", 0.2026, 0.3216, 0.3399], ["O", 0.3593, 0.3065, 0.1527], ["O", 0.6469, 0.0205, 0.5386], ["O", 0.2557, 0.3134, 0.7176], ["O", 0.0206, 0.8013, 0.9043], ["O", 0.014, 0.6042, 0.0344], ["Zr", 0.5006, 0.8968, 0.1993], ["O", 0.4957, 0.7216, 0.1411], ["O", 0.2679, 0.5301, 0.0471], ["O", 0.0133, 0.0722, 0.2499], ["O", 0.5679, 0.269, 0.4162], ["O", 0.7994, 0.7466, 0.5332], ["Zr", 0.3804, 0.1558, 0.7615], ["Zr", 0.5276, 0.5967, 0.9101], ["Zr", 0.0825, 0.2177, 0.7678], ["Zr", 0.4934, 0.1041, 0.4538], ["O", 0.5406, 0.4827, 0.0596], ["O", 0.7991, 0.1328, 0.3181], ["Mg", 0.2685, 0.1661, 0.2861], ["Zr", 0.2923, 0.8533, 0.4208], ["O", 0.6432, 0.5599, 0.7712], ["Mg", 0.0484, 0.1829, 0.0818], ["O", 0.3327, 0.1759, 0.5083], ["Mg", 0.7353, 0.2198, 0.9904], ["O", 0.508, 0.992, 0.0437], ["O", 0.551, 0.7762, 0.822], ["O", 0.8297, 0.6725, 0.1711], ["Mg", 0.1873, 0.414, 0.1842], ["Zr", 0.6998, 0.1393, 0.6775], ["O", 0.2054, 0.019, 0.3765], ["Zr", 0.39, 0.822, 0.7245], ["O", 0.2113, 0.0975, 0.1181], ["O", 0.9927, 0.0686, 0.8266], ["O", 0.1535, 0.4994, 0.5744], ["O", 0.3975, 0.4413, 0.5506], ["O", 0.72, 0.3191, 0.6704], ["O", 0.6863, 0.6615, 0.9949], ["O", 0.7576, 0.908, 0.0341], ["Zr", 0.6445, 0.6018, 0.1723], ["O", 0.0409, 0.9722, 0.5738], ["O", 0.8595, 0.1444, 0.5935], ["O", 0.4013, 0.2162, 0.9233], ["Zr", 0.9822, 0.4337, 0.9537], ["Zr", 0.006, 0.5716, 0.6896], ["Mg", 0.3805, 0.3888, 0.9938], ["O", 0.502, 0.5034, 0.2995], ["O", 0.9693, 0.3703, 0.7489], ["O", 0.7728, 0.8375, 0.8122], ["Zr", 0.7898, 0.571, 0.4261], ["O", 0.5731, 0.7693, 0.5768], ["O", 0.1834, 0.7627, 0.1072], ["Zr", 0.0654, 0.9154, 0.7641]]}, "structure_after_r2scan": {"lattice_angstrom": [[10.974, -0.06, 0.116], [-0.06, 10.928, -0.132], [0.116, -0.132, 11.067]], "sites_fractional": [["Zr", 0.017, 0.6812, 0.2108], ["O", 0.1562, 0.5746, 0.2592], ["O", 0.1658, 0.7585, 0.5241], ["Zr", 0.1449, 0.9403, 0.1975], ["Mg", 0.8854, 0.3303, 0.584], ["Zr", 0.8573, 0.7452, 0.985], ["O", 0.8888, 0.5832, 0.842], ["Zr", 0.9849, 0.8103, 0.4915], ["Zr", 0.2303, 0.3338, 0.5151], ["O", 0.6463, 0.6838, 0.3558], ["Mg", 0.5668, 0.3652, 0.5793], ["O", 0.9861, 0.7519, 0.6709], ["O", 0.3401, 0.936, 0.5793], ["Mg", 0.317, 0.6566, 0.1858], ["Zr", 0.6925, 0.7111, 0.6955], ["Mg", 0.3886, 0.1283, 0.0704], ["Zr", 0.6287, 0.9347, 0.9028], ["O", 0.4524, 0.1189, 0.2678], ["Zr", 0.3118, 0.5097, 0.7256], ["O", 0.1407, 0.5425, 0.8197], ["O", 0.9691, 0.8608, 0.136], ["O", 0.8676, 0.9291, 0.3991], ["O", 0.4378, 0.448, 0.8324], ["Zr", 0.8404, 0.9922, 0.1903], ["O", 0.4744, 0.9916, 0.7847], ["O", 0.6685, 0.2666, 0.1499], ["Mg", 0.172, 0.6046, 0.4307], ["O", 0.6786, 0.9139, 0.2571], ["O", 0.3736, 0.6568, 0.6244], ["O", 0.2083, 0.0746, 0.7372], ["O", 0.2274, 0.8402, 0.8097], ["O", 0.323, 0.879, 0.2304], ["O", 0.9185, 0.3049, 0.4054], ["O", 0.8193, 0.3699, 0.9526], ["Zr", 0.8445, 0.2959, 0.2371], ["O", 0.8709, 0.5114, 0.5842], ["O", 0.4893, 0.9117, 0.3913], ["O", 0.007, 0.3577, 0.1399], ["O", 0.0988, 0.283, 0.9329], ["Zr", 0.5252, 0.3226, 0.2457], ["O", 0.5182, 0.1979, 0.643], ["O", 0.6379, 0.5278, 0.536], ["O", 0.8724, 0.1477, 0.0896], ["Zr", 0.1804, 0.6911, 0.9407], ["Zr", 0.9471, 0.1123, 0.4356], ["O", 0.6944, 0.1038, 0.8568], ["O", 0.7558, 0.4627, 0.2777], ["Zr", 0.4842, 0.6037, 0.4686], ["O", 0.9596, 0.6384, 0.3901], ["Mg", 0.2001, 0.0607, 0.554], ["O", 0.0954, 0.8171, 0.3278], ["O", 0.3447, 0.6762, 0.3715], ["Mg", 0.7722, 0.4422, 0.798], ["O", 0.3527, 0.6646, 0.8562], ["O", 0.0877, 0.2145, 0.5586], ["Zr", 0.6781, 0.8651, 0.4368], ["O", 0.2096, 0.3293, 0.3409], ["O", 0.3656, 0.3017, 0.1531], ["O", 0.6456, 0.0234, 0.5368], ["O", 0.2548, 0.3132, 0.716], ["O", 0.021, 0.8014, 0.9019], ["O", 0.0179, 0.6049, 0.0341], ["Zr", 0.5017, 0.8999, 0.199], ["O", 0.4966, 0.7204, 0.1402], ["O", 0.2755, 0.5301, 0.048], ["O", 0.015, 0.074, 0.2524], ["O", 0.5711, 0.2696, 0.417], ["O", 0.795, 0.748, 0.5327], ["Zr", 0.3779, 0.1547, 0.7599], ["Zr", 0.5225, 0.6001, 0.9188], ["Zr", 0.0779, 0.2161, 0.7631], ["Zr", 0.4943, 0.1049, 0.4536], ["O", 0.545, 0.4801, 0.059], ["O", 0.7985, 0.1328, 0.3188], ["Mg", 0.2728, 0.1689, 0.2861], ["Zr", 0.2898, 0.8525, 0.4204], ["O", 0.6424, 0.5603, 0.7804], ["Mg", 0.0539, 0.1826, 0.0784], ["O", 0.3325, 0.1772, 0.5034], ["Mg", 0.7442, 0.2142, 0.9924], ["O", 0.5093, 0.9895, 0.0422], ["O", 0.5481, 0.7767, 0.8229], ["O", 0.8288, 0.6697, 0.1665], ["Mg", 0.1909, 0.4176, 0.1848], ["Zr", 0.6956, 0.141, 0.6785], ["O", 0.2078, 0.02, 0.3746], ["Zr", 0.3926, 0.8228, 0.7211], ["O", 0.2143, 0.0958, 0.1178], ["O", 0.9881, 0.0675, 0.8233], ["O", 0.152, 0.4999, 0.5756], ["O", 0.3981, 0.4398, 0.5508], ["O", 0.7174, 0.3225, 0.6741], ["O", 0.6839, 0.6648, 0.9969], ["O", 0.7606, 0.9101, 0.0309], ["Zr", 0.6455, 0.6009, 0.1729], ["O", 0.0387, 0.9722, 0.5726], ["O", 0.8569, 0.147, 0.5946], ["O", 0.3998, 0.2145, 0.921], ["Zr", 0.9866, 0.4333, 0.9536], ["Zr", 0.0051, 0.5714, 0.6927], ["Mg", 0.3846, 0.3866, 0.9966], ["O", 0.5061, 0.4985, 0.3035], ["O", 0.9683, 0.3707, 0.7482], ["O", 0.7713, 0.8317, 0.8081], ["Zr", 0.7876, 0.5693, 0.4292], ["O", 0.5662, 0.7743, 0.5787], ["O", 0.1832, 0.7666, 0.1039], ["Zr", 0.0648, 0.914, 0.7615]]}, "run_times": ["r²SCAN and HSE06 on the channel in our DFT code, 2 runs (3 to 12 atoms): 22 to 28 s each on 16 vCPUs (AMD EPYC, Intel Xeon).", "melt, quench and vibrations of the glass with PET-MAD, 6 runs (108 atoms): 1,157 to 1,258 s each on 4 vCPUs (Intel Xeon).", "r²SCAN relaxation of the glass in our DFT code, 6 runs (108 atoms): 94 to 515 s each on 16 vCPUs (AMD EPYC, Intel Xeon).", "levels of the glass in our DFT code, once with HSE06 and twice with dielectric-dependent PBE0, 6 runs (108 atoms): 250 to 481 s each on 16 vCPUs (AMD EPYC).", "melt and quench of the film with PET-MAD, 16 runs (128 atoms): 1,158 to 2,817 s each on 4 vCPUs (AMD EPYC, Intel Xeon).", "relaxation of the sheet on the film with PET-MAD and D3, 16 runs (164 atoms): 491 to 962 s each on 4 vCPUs (AMD EPYC).", "r²SCAN+rVV10 relaxation of the stack in our DFT code, 16 runs (164 atoms): 63 to 122 s each on 16 vCPUs (AMD EPYC)."]}